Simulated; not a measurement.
{"formula": "Ta2Nb4Mo", "space_group": "P-1", "property": "optical response and colour of a metal", "method": {"name": "r²SCAN", "program": "dft", "known_error": "In our tests on 21 metals, its reflectance near 633 nm missed the measured one by 4 percentage points in the median, but by 19 to 28 in copper, TiN and AuAl₂, and in an earlier test by 38 in VN."}, "notes": ["The spectrum is that of independent particles, without local fields or spin–orbit coupling. The free electrons' damping isn't calculated, but taken as 0.1 eV. The transitions between bands are smeared by 0.1 eV, and their lifetimes, which would smooth peaks and dips, are left out.", "A reflectance is a flat surface's at normal incidence, and the colour is that of its mirror reflection in daylight. They and ε are means over polarisations. The film is free-standing and has that mean ε, and the sunlight is AM1.5G. The sphere is far smaller than the wavelength, and a value for a range is a mean over photon energy.", "The lowest plasmon is taken as the first energy at which ε₁ rises through zero with an ε₂ under 2, or under 5 if that zero is sharp. The strongest peak of energy loss can lie far higher. Over 8 eV ε₁ often grazes zero, so the plasmon can be many eV wide, and another zero could have counted. Its energy hasn't been tested against measurement."], "values": {"unscreened_plasma_energy_of_free_electrons_eV": 6.78, "least_unscreened_plasma_energy_over_polarisations_eV": 6.65, "polarisation_of_plasmon_and_onset": "none, as they are those of the mean ε", "lowest_plasmon_eV": 10.43, "interband_onset_eV": null, "reflectance_percent": {"450 nm": 55, "550 nm": 55, "633 nm": 57, "650 nm": 58}, "permittivity_at_633_nm": {"ε1": -3.2, "ε2": 20}, "interband_ε2": {"0.5 eV": 98, "0.75 eV": 32, "1 eV": 16, "1.25 eV": 14, "1.5 eV": 16, "2 eV": 20, "3 eV": 18, "5 eV": 20}, "plasmonic_quality_−ε1/ε2_at_633_nm": 0.16, "colour_CIELAB": {"L*": 79, "a*": 1, "b*": 1, "C*": 1}, "sunlight_absorbed_by_an_opaque_piece_percent": 31, "daylight_through_a_10_nm_film_percent": 21, "width_of_hyperbolic_range_eV": 0.0, "absorption_of_a_small_sphere_in_water_um2_per_um3": {"400 to 700 nm": 13, "700 to 1350 nm": 4.5}, "mean_interband_ε2_from_800_to_2500_nm": 27}, "structure": {"cell": {"a": 2.881, "b": 7.062, "c": 7.076, "alpha": 117.52, "beta": 98.13, "gamma": 97.09}, "sites": [["Ta", "2i", 0.281, 0.7168, 0.1379], ["Nb", "2i", 0.1283, 0.8608, 0.5756], ["Nb", "2i", 0.4378, 0.5749, 0.7151], ["Mo", "1a", 0, 0, 0]], "relaxed_in": "r²SCAN", "starting_structure": "a calculated one from the Alexandria database"}, "ground_state": {"method": "r²SCAN", "program": "dft", "energy_above_hull_meV_per_atom": 37, "magnetic_order": "none"}, "notes_on_the_results": {"notes": ["The free electrons' plasma energy is 6.78 eV (6.9 at 30° from c, 6.8 at 10° from b and 6.7 at 30° from a). The mean ε₁ first rises through zero at 3.88 eV, but with an ε₂ of 15 that is too damped to count as a plasmon. The lowest zero that is sharp, or has little loss, is the plasmon at 10.43 eV.", "Up to 8 eV, the mean ε₂ of the transitions between bands has local peaks of 20 at 2.4 eV and 20 at 5.0 eV. It is already over 1 at 0.3 eV, the lowest energy that is looked at, so no onset is given. A clear window, in which it stays under 1 just above the plasmon, is looked for only where the plasmon lies under 5 eV.", "The absorption of a small sphere of it in water has no strong, clear peak between 0.5 and 5 eV, but rises to 27 μm² per μm³ by 5 eV. The sphere's plasmon needs ε₁ near −3.5 and a small ε₂.", "From 3.81 eV to 3.99 eV, ε₁ is negative for one polarisation and positive for another, and that is the widest of several such stretches. But to count as hyperbolic it has to be larger in size than ε₂ in both, and no such range is 0.05 eV wide. Within that stretch it comes nearest at 3.88 eV, where ε is −0.35 + 15i at 31° from a and 0.36 + 15i at 28° from b."]}, "run_times": {"this_property": ["r²SCAN single point with independent-particle optics (7 atoms, 540 k-points, 120 bands, k·p interpolation between the k-points): 73 s on 16 vCPUs (AMD EPYC)."]}}